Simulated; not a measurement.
{"formula": "Ca4Ce3NpN8", "space_group": "R-3m", "property": "band gap", "method": {"name": "HSE06, without phonons or spin–orbit coupling", "program": "dft", "known_error": "We have no test on such magnets, and in our tests on four magnetic dioxides of actinides HSE06 missed the measured gap by 0.3 eV on average."}, "notes": ["Spin–orbit coupling, which is left out, splits a partly filled f shell, and may change this gap markedly.", "The remaining notes are on the crystal's structure and ground state.", "A partly filled 5f shell has several states in r²SCAN, and a calculation can end in one that is up to 0.1 eV per atom above the lowest, with another gap and another ranking of the magnetic orders.", "The ground state's moments on neptunium are the spins alone, without the orbital moments that spin–orbit coupling brings. The real moments on neptunium, and their order, may be quite different, or they may vanish.", "r²SCAN puts the filled 5f levels of neptunium too high and the empty ones too low, so the real gap may be much wider than r²SCAN's.", "r²SCAN can choose the wrong magnetic order, or give one to a crystal that really has none."], "caution": "The crystal's structure or ground state is in some doubt; see the notes after the results.", "structure": {"cell": {"a": 7.114, "c": 17.083}, "sites": [["Ca", "3a", 0, 0, 0], ["Ca", "9e", 0.5, 0, 0], ["Ce", "9d", 0.5, 0, 0.5], ["Np", "3b", 0, 0, 0.5], ["N", "6c", 0, 0, 0.2403], ["N", "18h", 0.1645, 0.8355, 0.5737]], "relaxed_in": "r²SCAN", "starting_structure": "a calculated one from the Alexandria database"}, "values": {"band_gap_eV": 1.76, "gap_type": null, "least_direct_gap_eV": null, "band_gap_with_spin_orbit_eV": null}, "ground_state": {"method": "r²SCAN", "program": "dft", "energy_above_hull_meV_per_atom": 1, "band_gap_eV": 0.64, "band_gap_with_spin_orbit_eV": 0.52, "magnetic_order": "antiferromagnetic", "kind_of_order_is_decided_in_this_method": false}, "notes_on_the_results": {"notes": ["Whether the gap is direct is left open, since the calculated cell, of 32 atoms, is nearly 8 copies of a smaller one, whose bands it folds together.", "HSE06 with spin–orbit coupling isn't set up here for magnets. The change that the coupling makes in r²SCAN would leave a gap of 1.64 eV, but what it does to this partly filled shell there needn't hold in HSE06.", "The remaining notes are on the crystal's structure and ground state.", "The magnetic order is undecided, since the states that were compared may fill their orbitals differently.", "The ground state's band edges weren't searched for again with spin–orbit coupling, so its gap with that may be too wide.", "A run with spin–orbit coupling can settle in several states, so it was started both afresh and from the saved density of a run without the coupling. The start from the density gives the values with the coupling, since it ended 122 meV per Np atom below the fresh start, which had a gap of 0.45 eV. These starts can't rule out a still lower state. Each run that read the density was on the DFT code, and its time includes a repeat of the run that saved it."]}, "run_times": {"this_property": ["HSE06 single point with band energies, with its SCF unconverged (32 atoms, 18 k-points, bands at 4 k-points, spin-polarised): 5.3 min on 16 vCPUs (Intel Xeon).", "HSE06 single point with band energies, 2 runs (32 atoms, 18 k-points, bands at 4 k-points, spin-polarised): 23 to 72 min each on 16 vCPUs (Intel Xeon).", "PBEsol+U single point, 2 runs (32 atoms, 4 k-points, spin-polarised): 44 s to 9.8 min each on 4 vCPUs (Intel Xeon).", "PBEsol+U search for the lowest filling of the orbitals (32 atoms, 4 k-points, spin-polarised, light settings): 5.1 min on 4 vCPUs (Intel Xeon).", "Together these used 28 vCPU-hours."]}}